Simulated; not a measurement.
{"material": "amorphous La₆₁Hf₃₉ oxide", "nominal_atomic_percent": {"Hf": 14.47, "La": 22.63, "O": 62.89}, "how_its_cells_were_made": "The learned potential PET-MAD-S 1.6 cooled 6 melts of about 97 atoms (starting temperature 4300 to 4500 K) at 94 to 300 K/ps, with its pressure corrected to DFT's, to 45% of their starting temperature, and then to 300 K in a few ps. VASP, in r²SCAN+rVV10 without spin, then relaxed each glass's atoms and volume at 0 K. Springs kept the hot anions from pairing. So fast a quench leaves more disorder than a real glass has, and the composition may really crystallise or unmix.", "cell": "Number 3 of 6. One cell's values scatter about the glass's.", "atoms_in_the_cell": {"Hf": 14, "La": 22, "O": 61}, "structure": {"method": "A learned potential's quench, last relaxed in r²SCAN+rVV10 by our DFT code.", "cubic_cell_side_angstrom": 11.43, "positions_angstrom": {"Hf": [[11.33, 8.5, 0.73], [0.91, 5.32, 0.53], [2.31, 11.3, 5.31], [10.64, 0.03, 10.94], [0.27, 5.46, 3.61], [5.25, 1.7, 1.2], [11.13, 0.47, 2.69], [4.51, 0.77, 8.21], [7.74, 8.9, 4.99], [2.85, 10.65, 2.43], [2.43, 6.44, 6.45], [7.64, 1.33, 10.47], [8.64, 6.78, 2.71], [8.33, 6.14, 7.14]], "La": [[11.03, 7.05, 8.54], [5.14, 5.0, 1.39], [1.54, 3.26, 7.21], [4.7, 9.92, 10.99], [7.82, 9.81, 8.61], [10.02, 0.35, 6.6], [9.69, 3.34, 5.0], [2.98, 7.48, 2.96], [2.87, 3.17, 3.9], [5.17, 3.97, 9.31], [1.61, 10.17, 8.68], [4.75, 8.79, 7.14], [7.91, 9.85, 1.29], [3.05, 6.57, 9.87], [8.96, 3.51, 1.4], [2.24, 1.84, 10.86], [11.29, 8.8, 5.21], [7.7, 6.55, 10.61], [6.15, 0.52, 4.69], [5.5, 5.71, 5.42], [7.45, 2.72, 7.41], [10.36, 3.35, 9.54]], "O": [[8.65, 10.87, 10.66], [5.87, 1.71, 9.45], [3.97, 11.29, 4.05], [6.78, 8.66, 10.91], [7.92, 4.69, 5.7], [3.39, 8.7, 9.46], [1.38, 5.51, 7.96], [5.38, 5.83, 10.64], [1.3, 4.35, 2.33], [3.23, 0.05, 9.72], [2.39, 1.82, 5.69], [6.93, 2.68, 0.66], [4.21, 3.11, 0.21], [4.17, 9.21, 1.9], [3.46, 10.84, 6.96], [6.9, 7.49, 6.41], [10.06, 2.1, 2.93], [9.73, 5.18, 3.3], [9.54, 1.78, 11.26], [6.39, 0.15, 0.44], [4.24, 5.37, 3.4], [7.37, 10.28, 3.54], [8.0, 3.25, 9.73], [0.56, 0.85, 0.77], [6.41, 10.06, 6.06], [0.76, 10.79, 6.58], [1.96, 9.6, 4.12], [8.26, 1.56, 5.51], [9.24, 7.78, 0.98], [3.9, 7.47, 5.3], [0.28, 0.86, 9.43], [1.6, 0.78, 3.32], [3.63, 0.45, 1.02], [8.59, 7.62, 8.74], [11.23, 9.54, 10.31], [9.44, 8.26, 3.82], [5.13, 2.41, 3.02], [9.13, 9.59, 6.42], [3.36, 2.5, 8.61], [10.53, 2.68, 7.14], [5.61, 10.48, 8.76], [1.31, 6.77, 4.68], [2.93, 6.09, 0.79], [4.05, 6.47, 7.72], [0.67, 7.05, 10.81], [1.38, 8.1, 7.25], [10.05, 6.8, 6.35], [10.67, 11.04, 4.38], [6.63, 5.04, 7.91], [5.49, 1.71, 6.69], [9.53, 5.24, 8.56], [1.35, 4.05, 10.48], [7.53, 5.56, 1.44], [0.55, 4.01, 4.93], [1.48, 9.4, 1.45], [10.38, 4.78, 0.17], [7.02, 7.28, 3.72], [10.3, 10.39, 1.4], [8.41, 0.78, 8.49], [0.33, 6.87, 2.04], [3.14, 4.59, 5.85]]}}, "density": {"method": "The volume that VASP's r²SCAN+rVV10 gave after the learned potential's quench.", "known_error": "It was 4% from the measured density (root mean square) in 45 oxide glasses and dense films.", "g_per_cm3": 7.26}, "thermal_conductivity": {"method": "Calculated by the harmonic theory of Allen and Feldman, in r²SCAN+rVV10 without spin, by our plane-wave PAW DFT code. That relaxed the cell's atoms again at its volume, to 0.003 eV/Å, and found its force constants by perturbation theory, at 500 eV and Γ. They were interpolated to 4×4×4 wavevectors, with the long-ranged forces of the Born charges. A mode's diffusivity sums its couplings to the others by the heat flux, and we gave that sum's delta function a Gaussian's standard deviation of 0.91 meV, which is four spacings of the lower half of the modes. The modes have Bose–Einstein statistics, and the structure is frozen at every temperature. Anharmonicity, the long free paths of sound waves, any electrons' heat and a film's interfaces are left out.", "known_error": "It usually reads low, and it failed its check on films. For about 55 bulk oxide glasses at room temperature, it gave a median 0.8 of the measured value, and 0.65 to 1.1 for eight in ten. About a quarter of those were measured as diffusivities, which we multiplied by our own heat capacities. For 19 oxide and nitride films the median was 0.8 too, but that range was 0.5 to 1.6, and it predicted the changes between one laboratory's films no better than assuming none. In–Zn and In–Ga–Zn oxides read 0.45 to 0.75, and no oxide of Hf or Zr could be checked. Other temperatures are nearly unchecked, and the cold values can be much lower still, as Si₃N₄'s was at 100 K.", "cautions": ["Some of these results are doubtful; see the notes after them."], "at_300_k_w_per_m_k": 0.714, "along_x_y_and_z_at_300_k_w_per_m_k": [0.708, 0.715, 0.718], "by_temperature_w_per_m_k": {"100 K": 0.397, "150 K": 0.525, "200 K": 0.614, "250 K": 0.673, "300 K": 0.714, "400 K": 0.761, "500 K": 0.787, "600 K": 0.802}, "notes_on_the_results": {"cautions": ["In this cell, some interpolated modes away from Γ are imaginary, and are left out."]}}, "dielectric_response": {"method": "Perturbation theory in r²SCAN+rVV10 by our DFT code, on a shifted 2×2×2 mesh, with the ions' part from the harmonic modes at Γ. One soft mode can dominate that part in a cell.", "known_error": "These weren't themselves checked against measurements. In 356 oxide cells both constants were a median 2% above those of a method in VASP, whose static constant erred by about 25% against measured oxides. That one was 1.6 to 1.8 times too high for five of nine films with much La or Zr, and only 0.4 to 0.6 of the four highest measured constants, those of Nb₂O₅, SrTa₂O₆, LaLuO₃ and a bismuth borate.", "electronic_dielectric_constant": 4.22, "static_dielectric_constant": 25.0, "mean_born_charges_e": {"Hf": 4.74, "La": 4.14, "O": -2.58}}, "notes_on_the_results": {"remarks": ["2 of the 6 melts showed Bragg peaks at first, and ended amorphous only when cooled again, faster."]}, "run_times": ["r²SCAN+rVV10 relaxation, perturbation theory with a field and Allen–Feldman sums in our DFT code (97 atoms): 915 s on 16 vCPUs (AMD EPYC)."]}